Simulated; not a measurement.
{"formula": "Li2C2N8·2H2O", "space_group": "P-1", "property": "band gap", "method": {"name": "HSE06, without phonons or spin–orbit coupling, but for the values that name the coupling", "program": "dft"}, "notes": ["HSE06's band edges were sought on its k-mesh, at points where the ground state's bands lie at or near their edges, and where its own levels pointed to a narrower gap. So a place that symmetry doesn't fix is usually taken from those bands, and is only rough.", "Coordinates of k are in the reciprocal axes of the conventional cell."], "values": {"band_gap_eV": 5.55, "gap_type": "indirect", "valence_top_at": "near k = (0.14, −0.43, 0.17)", "conduction_bottom_at": "near k = (0.48, 0.27, 0.44)", "least_direct_gap_eV": 5.77, "least_direct_gap_at": "near k = (0.47, 0.23, 0.5)", "band_gap_with_spin_orbit_eV": 5.55}, "structure": {"cell": {"a": 3.322, "b": 7.319, "c": 7.391, "alpha": 83.17, "beta": 87.87, "gamma": 80.76}, "sites": [["Li", "2i", 0.0634, 0.133, 0.2806], ["C", "2i", 0.0447, 0.5784, 0.4377], ["O", "2i", 0.4629, 0.7709, 0.8414], ["N", "2i", -0.0026, 0.7542, 0.4775], ["N", "2i", 0.1125, 0.8517, 0.3259], ["N", "2i", 0.1874, 0.5664, 0.2673], ["N", "2i", 0.2259, 0.7398, 0.2015], ["H", "2i", 0.4027, 0.7683, 0.9742], ["H", "2i", 0.4324, 0.3597, 0.1799]], "relaxed_in": "r²SCAN+rVV10", "starting_structure": "a calculated one from the Materials Cloud three-dimensional crystals database, as copied in the data set Massive Atomic Diversity"}, "ground_state": {"method": "r²SCAN+rVV10", "program": "dft", "energy_above_hull_meV_per_atom": 181, "band_gap_eV": 4.62, "magnetic_order": "none"}, "notes_on_the_results": {"notes": ["Spin–orbit coupling doesn't change the gap in r²SCAN on this structure, and so is taken not to change HSE06's."], "on_the_method": {"known_error": "In our tests on crystals other than halides to which it gave 4 to 6 eV, HSE06 missed 14 measured band gaps by 0.4 eV on average, nearly always too narrow, and 28 edges of absorption by as much, either way."}}, "run_times": {"this_property": ["HSE06 single point with band energies (18 atoms, 32 k-points, bands at 5 k-points): 14 s on 16 vCPUs (AMD EPYC).", "r²SCAN single point (18 atoms, 56 k-points): 8 s on 4 vCPUs (AMD EPYC).", "r²SCAN single point (18 atoms, 240 k-points): 13 s on 16 vCPUs (AMD EPYC).", "r²SCAN single point with band energies, 2 runs (18 atoms, 56 k-points): 7 s (bands at 61 k-points) and 10 s (bands at 216 k-points) on 16 vCPUs (AMD EPYC).", "r²SCAN+SOC single point with band energies (18 atoms, 56 k-points, with a search for the band edges over many further k-points): 23 s on 16 vCPUs (AMD EPYC).", "Together these used 18 vCPU-minutes.", "Of these, the runs added for a study of the band edges with spin–orbit coupling (methods run: r²SCAN, r²SCAN+SOC) used 15 vCPU-minutes.", "A calculation may also rest on runs that weren't added for it."]}}